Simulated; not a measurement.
{"guest": "C", "face": "Rh(100)", "about": "C on the face and between the atoms under it. That bears on whether it gathers at the face of a growing film of Rh, or is buried in it.", "coverage": "1 C atom in the cell, or 1.7 on each nm²", "method": "Plane-wave PAW DFT in VASP 6.6.1, with its usual datasets at 450 eV. rev-vdW-DF2 made the structures, from the proposals of the learned potential PET-MAD. RPBE, BEEF-vdW and r²SCAN+rVV10 are single points on those, with all lengths scaled to each one's own lattice. The face is an ideal one, in a small cell with no other defect, and energies are electronic unless they say otherwise. The slab is Rh48, 9.4 Å thick with its lowest 16 atoms held, in a cell of 0.58 nm² by 23 Å. Its k-mesh is 3×3 for structures and 5×5 for energies, which are extrapolated from a Gaussian smearing of 0.2 eV, and have a dipole correction. The slab's runs have no spin, and each state was tested for a magnet from one start in rev-vdW-DF2. Against rev-vdW-DF2's, lengths are +1.2% in RPBE, +1.2% in BEEF-vdW, -0.3% in r²SCAN+rVV10. A depth is measured from the surface that a ball of radius 4 Å traces as it rolls over the film's nuclei. An atom is on the face where that is negative, shallow down to 2.15 Å, and deep from there to 4.3 Å.", "search": "PET-MAD relaxed 46 starts of the atom, on the face and under it, and found 7 minima that leave the other atoms on their sites. DFT relaxed the lowest few of each zone. A zone's state is the lowest that ended there. Any structure in which whole planes of the film had slid was set aside, even if lower, since these values are for the unfaulted film. PET-MAD then tried 6 bands between near minima, and 48 pushes of the atom. A top is the highest saddle that DFT converged on the lowest route that was found between two states, and was followed down on both sides. A route may begin at any site on the face whose depth is less than −0.8 Å, since moves along the face are taken to be easier. A lower state or route may exist, and a hop this near the face needn't have the bulk's barrier.", "known_errors": ["Our check against measurements, mostly quoted ones, had only lone atoms in pure metals, with no halogen and only two on a lattice site. It added the interstitials' zero-point energies. For the deepest H's energy against the enthalpy of solution in the bulk, in 14 cases (H), rev-vdW-DF2 was off by a mean 0.11 eV (24% of their mean size), and by 21% in the changes between them, which met our mark. The first figure is 42% in RPBE, 52% in BEEF-vdW and 23% in r²SCAN+rVV10. For the face's state against the deepest, beside the enthalpy of segregation, in 15 cases (C, S, Si and H), rev-vdW-DF2 was off by a mean 0.29 eV (23% of their mean size), and by 56% in the changes between them, which missed our mark. The first figure is 25% in RPBE, 25% in BEEF-vdW and 30% in r²SCAN+rVV10. Those on a lattice site were off by 0.70 eV (50%) and 0.75 eV (79%), against measurements that we had marked beforehand as weak.", "For the barriers against measured ones, most of which are of diffusion in the bulk and were set beside the inner hop's, in 15 cases (C, H, N and O), rev-vdW-DF2 was off by a mean 0.24 eV (18% of their mean size), and by 34% in the changes between them, which missed our mark. The first figure is 17% in RPBE, 19% in BEEF-vdW and 19% in r²SCAN+rVV10.", "In random samples, the differences between a case's states and tops moved by a mean 0.01 eV (1% of their mean size) and at most 0.10 eV, in 174 cases, with two more k-points each way in rev-vdW-DF2. Lone atoms' formation energies then moved by a mean 0.01 eV (1% of their mean size) and at most 0.14 eV, in 171 cases. The Bader charges' grid wasn't tested.", "Our DFT code, a second code with its own datasets, differed on the energies between states and tops by a mean 0.02 eV (1% of their mean size) and at most 0.14 eV, in 122 cases, and in r²SCAN+rVV10 by a mean 0.02 eV (1% of their mean size) and at most 0.15 eV, in 122 cases. It didn't repeat the formation energies.", "On lattice sites, a larger slab moved those differences in rev-vdW-DF2 by a mean 0.11 eV (13% of their mean size) and at most 0.53 eV, in 18 cases, and the formation energies by a mean 0.09 eV (5% of their mean size) and at most 0.59 eV, in 20 cases.", "Between the atoms, a larger slab moved those differences in rev-vdW-DF2 by a mean 0.08 eV (4% of their mean size) and at most 0.37 eV, in 9 cases, and the formation energies by a mean 0.05 eV (4% of their mean size) and at most 0.20 eV, in 9 cases.", "With three times the starts, on the same potential, 1 of 119 states and 1 of 15 tops were new or over 0.05 eV lower."], "states": {"on the face": {"formation_energy_eV": {"from": "CH4 less 2 H2, in the gas", "rev-vdW-DF2": 0.59, "RPBE": 0.94, "BEEF-vdW": 0.83, "r²SCAN+rVV10": 0.66, "range": "0.35 eV, 46% of their mean size", "signs": "agree"}, "in_rev-vdW-DF2": {"depth_Å": -0.66, "height_over_the_clean_face's_outermost_atoms_Å": 0.27, "nearest_neighbours_Å": {"Rh": [1.99, 1.99, 1.99, 2.0, 2.11]}, "bader_charge_e": -0.51, "largest_move_of_a_film_atom_Å": 0.13, "strain_energy_of_the_film_without_its_guests_on_the_structures_mesh_eV": 0.34, "wavenumbers_cm-1": "322 537 541", "it_and_its_neighbours_Å": "C 0.00 0.00 0.27; Rh -1.99 0.00 0.09; Rh 0.00 -1.99 0.09; Rh 1.99 0.00 0.09; Rh 0.00 1.99 0.09; Rh 0.00 0.00 -1.84"}}, "shallow": {"formation_energy_eV": {"from": "CH4 less 2 H2, in the gas", "rev-vdW-DF2": 1.97, "RPBE": 2.23, "BEEF-vdW": 2.0, "r²SCAN+rVV10": 2.16, "range": "0.26 eV, 12% of their mean size", "signs": "agree"}, "energy_over_that_on_the_face_eV": {"rev-vdW-DF2": 1.38, "RPBE": 1.29, "BEEF-vdW": 1.17, "r²SCAN+rVV10": 1.5, "range": "0.33 eV, 25% of their mean size", "signs": "agree"}, "in_rev-vdW-DF2": {"depth_Å": 1.73, "height_over_the_clean_face's_outermost_atoms_Å": -1.66, "nearest_neighbours_Å": {"Rh": [1.92, 2.0, 2.0, 2.0, 2.0, 2.1]}, "bader_charge_e": -0.47, "largest_move_of_a_film_atom_Å": 0.26, "strain_energy_of_the_film_without_its_guests_on_the_structures_mesh_eV": 0.7, "wavenumbers_cm-1": "551 564 567", "it_and_its_neighbours_Å": "C 0.00 0.00 -1.66; Rh 0.00 0.00 0.26; Rh 2.00 0.00 -1.79; Rh -2.00 0.00 -1.79; Rh 0.00 -2.00 -1.79; Rh 0.00 2.00 -1.79; Rh 0.00 0.00 -3.76"}}, "deep": {"formation_energy_eV": {"from": "CH4 less 2 H2, in the gas", "rev-vdW-DF2": 1.97, "RPBE": 2.25, "BEEF-vdW": 2.07, "r²SCAN+rVV10": 2.19, "range": "0.28 eV, 13% of their mean size", "signs": "agree"}, "energy_over_that_on_the_face_eV": {"rev-vdW-DF2": 1.38, "RPBE": 1.3, "BEEF-vdW": 1.24, "r²SCAN+rVV10": 1.53, "range": "0.29 eV, 21% of their mean size", "signs": "agree"}, "in_rev-vdW-DF2": {"depth_Å": 3.32, "height_over_the_clean_face's_outermost_atoms_Å": -3.68, "nearest_neighbours_Å": {"Rh": [2.0, 2.0, 2.0, 2.0, 2.01, 2.03]}, "bader_charge_e": -0.52, "largest_move_of_a_film_atom_Å": 0.17, "strain_energy_of_the_film_without_its_guests_on_the_structures_mesh_eV": 0.59, "wavenumbers_cm-1": "536 569 574", "it_and_its_neighbours_Å": "C 0.00 0.00 -3.68; Rh 0.00 -2.00 -3.69; Rh -2.00 0.00 -3.69; Rh 2.00 0.00 -3.69; Rh 0.00 2.00 -3.69; Rh 0.00 0.00 -1.66; Rh 0.00 0.00 -5.71"}}}, "barriers": {"rates": "By transition-state theory for one atom, at kT/h over the highest in free energy of the top and the two states, with no tunnelling or count of equivalent paths. Only that atom vibrates, harmonically and as in rev-vdW-DF2, with modes under 50 cm⁻¹ raised to that. At a top it has the two modes across its own motion.", "°C": [200, 300, 400], "from the face to the shallow state": {"route": "PET-MAD's route has 1 saddle.", "inward": {"barrier_eV": {"rev-vdW-DF2": 1.91, "RPBE": 1.82, "BEEF-vdW": 1.7, "r²SCAN+rVV10": 1.98, "range": "0.28 eV, 15% of their mean size"}, "rev-vdW-DF2_zero_point_change_to_the_top_eV": -0.01, "rev-vdW-DF2_prefactor_at_300_°C_per_s": "6.2e+12", "log10_rate_constant_per_s": {"rev-vdW-DF2": [-7.5, -4.0, -1.5], "RPBE": [-6.6, -3.2, -0.8], "BEEF-vdW": [-5.2, -2.1, 0.2], "r²SCAN+rVV10": [-8.3, -4.6, -2.0], "range": [3.1, 2.5, 2.2]}}, "outward": {"barrier_eV": {"rev-vdW-DF2": 0.53, "RPBE": 0.53, "BEEF-vdW": 0.53, "r²SCAN+rVV10": 0.48, "range": "0.05 eV, 10% of their mean size"}, "rev-vdW-DF2_zero_point_change_to_the_top_eV": -0.03, "rev-vdW-DF2_prefactor_at_300_°C_per_s": "8.7e+12", "log10_rate_constant_per_s": {"rev-vdW-DF2": [7.5, 8.5, 9.2], "RPBE": [7.5, 8.5, 9.2], "BEEF-vdW": [7.5, 8.5, 9.2], "r²SCAN+rVV10": [8.0, 8.9, 9.5], "range": [0.5, 0.4, 0.3]}}, "top_in_rev-vdW-DF2": {"depth_Å": 0.93, "height_over_the_clean_face's_outermost_atoms_Å": -0.75, "nearest_neighbours_Å": {"Rh": [1.81, 1.94, 1.96]}, "bader_charge_e": -0.38, "largest_move_of_a_film_atom_Å": 0.95, "strain_energy_of_the_film_without_its_guests_on_the_structures_mesh_eV": 1.49, "wavenumbers_cm-1": "448 826", "it_and_its_neighbours_Å": "C 0.00 0.00 -0.75; Rh -0.73 0.45 0.85; Rh 1.59 0.32 -1.82; Rh -0.37 -1.61 -1.81"}, "minima_on_its_two_sides_in_rev-vdW-DF2": {"outer": {"is": "on the face", "depth_Å": -0.67, "eV_against_the_top_on_the_structures_mesh": -1.85}, "inner": {"is": "shallow", "depth_Å": 1.73, "eV_against_the_top_on_the_structures_mesh": -0.56}}}, "from the shallow state to the deep state": {"route": "PET-MAD's route has 2 saddles, of which DFT tried the highest 2.", "inward": {"barrier_eV": {"rev-vdW-DF2": 1.75, "RPBE": 1.63, "BEEF-vdW": 1.63, "r²SCAN+rVV10": 1.78, "range": "0.15 eV, 9% of their mean size"}, "rev-vdW-DF2_zero_point_change_to_the_top_eV": -0.01, "rev-vdW-DF2_prefactor_at_300_°C_per_s": "7.1e+12", "log10_rate_constant_per_s": {"rev-vdW-DF2": [-5.8, -2.5, -0.2], "RPBE": [-4.5, -1.4, 0.7], "BEEF-vdW": [-4.5, -1.4, 0.7], "r²SCAN+rVV10": [-6.0, -2.7, -0.4], "range": [1.5, 1.3, 1.1]}}, "outward": {"barrier_eV": {"rev-vdW-DF2": 1.75, "RPBE": 1.62, "BEEF-vdW": 1.56, "r²SCAN+rVV10": 1.75, "range": "0.19 eV, 11% of their mean size"}, "rev-vdW-DF2_zero_point_change_to_the_top_eV": -0.01, "rev-vdW-DF2_prefactor_at_300_°C_per_s": "7.0e+12", "log10_rate_constant_per_s": {"rev-vdW-DF2": [-5.7, -2.5, -0.2], "RPBE": [-4.4, -1.3, 0.8], "BEEF-vdW": [-3.7, -0.8, 1.3], "r²SCAN+rVV10": [-5.7, -2.4, -0.1], "range": [2.0, 1.7, 1.5]}}, "top_in_rev-vdW-DF2": {"depth_Å": 2.2, "height_over_the_clean_face's_outermost_atoms_Å": -2.38, "nearest_neighbours_Å": {"Rh": [1.83, 1.85, 1.85, 2.24]}, "bader_charge_e": -0.38, "largest_move_of_a_film_atom_Å": 0.34, "strain_energy_of_the_film_without_its_guests_on_the_structures_mesh_eV": 1.41, "wavenumbers_cm-1": "728 805", "it_and_its_neighbours_Å": "C 0.00 0.00 -2.38; Rh -0.69 -0.70 -3.93; Rh -0.62 1.57 -1.63; Rh 1.57 -0.62 -1.63; Rh 1.31 1.30 -3.66"}, "minima_on_its_two_sides_in_rev-vdW-DF2": {"outer": {"is": "shallow", "depth_Å": 1.75, "eV_against_the_top_on_the_structures_mesh": -1.76}, "inner": {"is": "deep", "depth_Å": 2.51, "eV_against_the_top_on_the_structures_mesh": -0.33}}}}, "run_times": ["rev-vdW-DF2 single points on a crystal at several volumes in VASP (1 atoms): 361 s on 16 vCPUs (AMD EPYC).", "RPBE single points on a crystal at several volumes in VASP (1 atoms): 28 s on 16 vCPUs (Intel Xeon).", "BEEF-vdW single points on a crystal at several volumes in VASP (1 atoms): 242 s on 16 vCPUs (Intel Xeon).", "r²SCAN+rVV10 single points on a crystal at several volumes in VASP (1 atoms): 82 s on 16 vCPUs (AMD EPYC).", "a search with the learned potential PET-MAD, 6 runs (48 to 49 atoms): 3 to 657 s each on 16 vCPUs (AMD EPYC).", "rev-vdW-DF2 relaxation of a slab in VASP, with the learned potential PET-MAD choosing the steps, 5 runs (48 to 49 atoms): 665 to 1,022 s each on 16 vCPUs (AMD EPYC).", "rev-vdW-DF2 single point on a slab in VASP, with Bader's charges by critic2, 6 runs (48 to 49 atoms): 567 to 1,364 s each on 16 vCPUs (AMD EPYC, Intel Xeon).", "RPBE, BEEF-vdW and r²SCAN+rVV10 single points on a slab in VASP, 6 runs (48 to 49 atoms): 4,015 to 4,822 s each on 16 vCPUs (AMD EPYC, Intel Xeon).", "rev-vdW-DF2 test for spin in VASP (48 atoms): 4,755 s on 16 vCPUs (AMD EPYC).", "rev-vdW-DF2 test for spin, force constants of a guest, and single point without it in VASP, 5 runs (49 atoms): 2,354 to 6,583 s each on 16 vCPUs (AMD EPYC, Intel Xeon).", "rev-vdW-DF2 search for a saddle in VASP, with the learned potential PET-MAD choosing the steps, 3 runs (49 atoms): 1,254 to 1,500 s each on 16 vCPUs (AMD EPYC).", "rev-vdW-DF2 relaxations from a saddle's two sides in VASP, with the learned potential PET-MAD choosing the steps, 2 runs (49 atoms): 1,898 to 3,488 s each on 16 vCPUs (AMD EPYC).", "rev-vdW-DF2 relaxation of a molecule, and its single points in four functionals, in VASP, 2 runs (2 to 5 atoms): 132 to 153 s each on 16 vCPUs (AMD EPYC)."]}